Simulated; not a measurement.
{"formula": "Pt4In", "space_group": "I4/m", "property": "electric field gradients and quadrupole couplings", "method": {"name": "r²SCAN", "program": "dft", "known_error": "These runs use's own PAW data, which differ from the ground state's."}, "notes": ["The gradients are for atoms at rest. Vzz is the tensor's principal value of largest size. A coupling is the size of eQVzz/h, for the isotope's tabulated quadrupole moment Q (Stone, IAEA, INDC(NDS)-0833, 2021).", "Spin–orbit coupling is left out, which can move the gradients at and beside Pt and In. In our tests it moved some heavy elements' by next to nothing, and Bi's in Bi₂Se₃ by over half.", "We haven't compared a gradient at Pt with measurement, so the known error doesn't cover it."], "caution": "Some of these results are doubtful; see the notes after them.", "structure": {"cell": {"a": 6.304, "c": 4.052}, "sites": [["Pt", "8h", 0.1966, 0.4015, 0], ["In", "2a", 0, 0, 0]], "relaxed_in": "r²SCAN", "starting_structure": "a calculated one from the Alexandria database"}, "values": {"sites": {"Pt": {"Vzz_1e21_V_per_m2": 5.08, "asymmetry": 0.79, "Vzz_axis": "at right angles to c"}, "In": {"Vzz_1e21_V_per_m2": 0.59, "asymmetry": 0.0, "isotope": "115In", "quadrupole_coupling_size_MHz": 11.1, "highest_NQR_line_MHz": 1.85}}}, "ground_state": {"method": "r²SCAN", "program": "dft", "energy_above_hull_meV_per_atom": 62, "magnetic_order": "none"}, "notes_on_the_results": {"notes": ["By Löwdin's projections in the DFT code, Pt's d orbitals hold 9.06 electrons, and dxy + dx²−y² − (dxz + dyz)/2 − dz² is 0.00, with z along the axis of Vzz. These counts move charge from anions to cations, so they compare only between sites with like neighbours, and to about 0.03 electron. A positive imbalance makes Vzz more positive, but uneven p orbitals, which aren't counted, often outweigh it.", "The gradient at Pt is what is left of large parts that cancel.", "At In, a coarser mesh of k-points may change the gradient by up to a quarter, or by 0.04 × 10²¹ V/m² where it is small."]}, "run_times": {"this_property": ["r²SCAN single point with electric field gradients (5 atoms, 4,860 k-points): 81 s on 4 vCPUs (Intel Xeon).", "r²SCAN single point with electric field gradients on a coarser k-mesh as a check (5 atoms, 2,592 k-points): 49 s on 4 vCPUs (Intel Xeon).", "r²SCAN single point (5 atoms, 1,215 k-points): 16 s on 4 vCPUs (AMD EPYC).", "Together these used 9.7 vCPU-minutes."]}}